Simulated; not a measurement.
{"formula": "Hf4ZrCu", "space_group": "P4/mmm", "property": "electric field gradients and quadrupole couplings", "method": {"name": "r²SCAN", "program": "dft", "known_error": "In our tests on 74 crystals, 83 quadrupole couplings of various elements lay typically 10% from the measured ones, and within 25% four times in five, though small ones can be far off."}, "notes": ["The gradients are for atoms at rest. Vzz is the tensor's principal value of largest size. A coupling is the size of eQVzz/h, for the isotope's tabulated quadrupole moment Q (Stone, IAEA, INDC(NDS)-0833, 2021). A site's number counts its element's sites in the structure's order.", "Spin–orbit coupling is left out, which can move the gradients at and beside Hf. In our tests it moved some heavy elements' by next to nothing, and Bi's in Bi₂Se₃ by over half."], "caution": "Some of these results are doubtful; see the notes after them.", "values": {"sites": {"Hf1": {"Vzz_1e21_V_per_m2": null}, "Hf2": {"Vzz_1e21_V_per_m2": -4.15, "asymmetry": 0.0, "isotope": "177Hf", "quadrupole_coupling_size_MHz": 339, "highest_NQR_line_MHz": 72.6}, "Zr": {"Vzz_1e21_V_per_m2": -2.26, "asymmetry": 0.0, "isotope": "91Zr", "quadrupole_coupling_size_MHz": 9.61, "highest_NQR_line_MHz": 2.88}, "Cu": {"Vzz_1e21_V_per_m2": -3.69, "asymmetry": 0.0, "Vzz_axis": "along c", "isotope": "63Cu", "quadrupole_coupling_size_MHz": 19.6, "highest_NQR_line_MHz": 9.81}}}, "structure": {"cell": {"a": 3.151, "c": 12.472}, "sites": [["Hf", "2g", 0, 0, 0.3607], ["Hf", "2h", 0.5, 0.5, 0.189], ["Zr", "1a", 0, 0, 0], ["Cu", "1d", 0.5, 0.5, 0.5]], "relaxed_in": "r²SCAN", "starting_structure": "a calculated one from the Alexandria database"}, "ground_state": {"method": "r²SCAN", "program": "dft", "energy_above_hull_meV_per_atom": 51, "magnetic_order": "none"}, "notes_on_the_results": {"notes": ["In 10²¹ V/m², Vzz comes out as +0.13 (asymmetry 0.00) at Hf1. That isn't given as a value, since it changes much with the k-points.", "By Löwdin's projections, Cu's d orbitals hold 9.65 electrons, and dxy + dx²−y² − (dxz + dyz)/2 − dz² is −0.01, with z along the axis of Vzz. These counts move charge from anions to cations, so they compare only between sites with like neighbours, and to about 0.03 electron. A positive imbalance makes Vzz more positive, but uneven p orbitals, which aren't counted, often outweigh it.", "At Hf2 and Zr, a coarser mesh of k-points may change the gradient by up to a quarter, or by 0.04 × 10²¹ V/m² where it is small."]}, "run_times": {"this_property": ["r²SCAN single point with electric field gradients (6 atoms, 3,240 k-points): 17 s on 16 vCPUs (AMD EPYC).", "r²SCAN single point with electric field gradients (6 atoms, 1,536 k-points): 43 s on 4 vCPUs (AMD EPYC).", "r²SCAN single point (6 atoms, 726 k-points): 32 s on 4 vCPUs (AMD EPYC).", "Together these used 9.5 vCPU-minutes."]}}